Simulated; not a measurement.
{"formula": "Gd5Au2Sb", "space_group": "I4/mcm", "property": "surface energy and work function", "of": {"face": "(0 0 1)", "terminations": ["Sb, with 2 Gd at 1.47 Å beneath it as cut", "2 Gd, with GdAu2 at 2.02 Å beneath it as cut"]}, "method": {"name": "r²SCAN on a slab", "program": "dft", "known_error": "In our r²SCAN tests on four faces of Fe and Ni, work functions were 0.25 to 1.0 eV too low, and Fe's mean surface energy matched measurement; other magnets' are untested."}, "notes": ["The slab was started in the crystal's magnetic order, and no other was tried at the face.", "The surface stress is rough: in our test on one face of a metal, it went from 0.8 to 1.9 N/m with the mesh and the thickness.", "The moments are sizes, for each element's outermost atoms, however deep those lie. Each is within a sphere whose radius is about 0.4 of its atom's shortest bond, so a change in that bond at the face changes the value by that alone.", "The cut breaks 19.2 Gd–Gd (3.54 to 3.91 Å) and 16.0 Gd–Sb (3.31 to 3.50 Å) bonds per nm², for the two new faces together.", "The slab's two sides differ, so its energy and stress are their means, and any pair of numbers is in the order of the terminations.", "The slab is bare and stoichiometric. A learned potential (PET-OMat, with Tb for Gd) chose its cut and starting positions, from which r²SCAN relaxed it, with its middle held. A reconstruction may have been missed, and no other thickness was tried.", "The values leave out spin–orbit coupling.", "The remaining notes are on the crystal's structure and ground state.", "r²SCAN can choose the wrong magnetic order in a metal."], "values": {"mean_surface_energy_J_per_m2": 0.85, "work_function_eV": [4.37, 3.05], "mean_tensile_surface_stress_averaged_over_directions_N_per_m": 0.2, "outer_atoms_move_out_from_slab_middle_A": [{"Sb": -0.3}, {"Gd": -0.09}], "moment_within_spheres_of_topmost_atoms_μB": [{"Gd": 7.24}, {"Gd": 7.29}], "their_moment_within_spheres_in_the_crystal_μB": [{"Gd": 7.39}, {"Gd": 7.39}]}, "structure": {"cell": {"a": 7.901, "c": 13.987}, "sites": [["Gd", "4c", 0, 0, 0], ["Gd", "16l", 0.1624, 0.6624, 0.1447], ["Au", "8h", 0.3691, 0.8691, 0], ["Sb", "4a", 0, 0, 0.25]], "relaxed_in": "r²SCAN", "starting_structure": "a calculated one from the Open Quantum Materials Database", "slab": {"atoms": 32, "thickness_A": 14.0, "surface_cell": {"a": 7.9, "b": 7.9, "gamma": 90.0}}}, "ground_state": {"method": "r²SCAN", "program": "dft", "energy_above_hull_meV_per_atom": 12, "magnetic_order": "ferromagnetic"}, "notes_on_the_results": {"notes": ["Another cut of this face gives 0.83 J/m²."]}, "run_times": {"this_property": ["The learned potential PET-OMat, first guess at the structure, which DFT may not use (16 atoms): 13 s on 4 vCPUs (AMD EPYC).", "The learned potential PET-OMat, screening and relaxations of candidate slabs, 3 runs (at most 96 atoms): from 66 s (1 face) to 3.4 min (13 faces) on 16 vCPUs (AMD EPYC), summing to 6.0 min.", "r²SCAN relaxation in a fixed cell, 6 runs (spin-polarised, cell with vacuum): from 2.2 min (32 atoms, 25 k-points, 5 steps) to 16 min (64 atoms, 15 k-points, 6 steps) on 16 vCPUs (Intel Xeon), summing to 48 min.", "r²SCAN single point, 11 runs (spin-polarised): from 1.7 min to 18 min (both of those: 32 atoms, 49 k-points, cell with vacuum) on 16 vCPUs, summing to 86 min.", "Together these used 37 vCPU-hours.", "These runs were for 6 cuts of its faces together."]}}